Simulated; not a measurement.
{"formula": "Lu(OH)3", "space_group": "R-3", "property": "orbital make-up of the electronic states", "method": {"name": "r²SCAN, with Löwdin's projections of the states", "program": "our DFT code", "known_error": "In our tests on 61 crystals, our DFT code and VASP agreed within 0.05 eV on a centre and 1 point on a share nine times in ten, but another choice of orbitals often changes a share by 10 to 60% of itself, and typically moves a centre by 0.1 eV, or by 0.3 for an early metal's d and 0.7 for a metal's p."}, "notes": ["Our DFT code projects the states on free atoms' orbitals, made orthogonal by Löwdin's method, and our own script averages over energy, so counts and shares are approximate.", "A shell's centre is the mean energy of the middle 80% of its filled states, over all its element's atoms, and its marks are the means around their 10% and 90% points. Its count includes its share of the bonds, so a formally empty shell has one too.", "What a shell has below the lowest energy that is counted, as in the 2s bands of N, O and F, is left out, so its count can be short.", "Energies are from the valence-band top, and states are counted down to −12 eV. A shell may have gaps between its marks, so its centre is a mean and needn't be a level. Weight in a distant band can pull a mark far out, and the centre too.", "The shares of the highest filled and the lowest empty state are means over any states that are degenerate with them. Those within 0.3 eV can differ, since a flatter band nearby can outweigh that state.", "The d shell of Lu is wide enough to take in part of the neighbours' states, so its weight in the filled states can be too high.", "r²SCAN puts Lu's filled 4f levels too high, so their centre is too shallow, and their share of the highest filled states can be too high.", "These states are calculated without spin–orbit coupling, which would split Lu 4f.", "The remaining notes are on the crystal's structure and ground state.", "The gap in r²SCAN is typically 20 to 30% too narrow, by our tests."], "caution": "Some of these results are doubtful; see the notes after them.", "values": {"filled_shells": {"Lu 5d": {"electrons_per_atom": 1.1, "centre_eV": -2.7, "lower_mark_eV": -5.5, "upper_mark_eV": -0.9}, "Lu 4f": {"electrons_per_atom": 14.0, "centre_eV": -1.23, "lower_mark_eV": -1.8, "upper_mark_eV": -0.7}, "O 2p": {"electrons_per_atom": 5.0, "centre_eV": -2.33, "lower_mark_eV": -5.2, "upper_mark_eV": -0.4}, "H 1s": {"electrons_per_atom": 0.3, "centre_eV": -5.04, "lower_mark_eV": -5.6, "upper_mark_eV": -4.2}}, "shares_within_0.3_eV_of_the_valence_band_top_percent": {"O 2p": 67, "Lu 4f": 30, "Lu 5d": 1, "the rest": 2}, "shares_within_0.3_eV_of_the_conduction_band_bottom_percent": {"H 1s": 20, "Lu 5d": 7, "O 2p": 3, "the rest": 70}, "shares_of_the_highest_filled_state_percent": {"O 2p": 67, "Lu 4f": 31, "the rest": 2}, "shares_of_the_lowest_empty_state_percent": {"H 1s": 20, "Lu 5d": 6, "O 2p": 1, "the rest": 73}}, "structure": {"cell": {"a": 11.539, "c": 7.124}, "sites": [["Lu", "3a", 0, 0, 0], ["Lu", "9e", 0.5, 0, 0], ["O", "18f", 0.0037, 0.1656, 0.1678], ["O", "18f", 0.0495, 0.2651, 0.601], ["H", "18f", 0.0363, 0.795, 0.9133], ["H", "18f", 0.0907, 0.225, 0.679]], "relaxed_in": "r²SCAN", "starting_structure": "a calculated one from the Alexandria database"}, "ground_state": {"method": "r²SCAN", "program": "our DFT code", "energy_above_hull_meV_per_atom": 0, "magnetic_order": "none"}, "notes_on_the_results": {"notes": ["The rest of the states lies in shells that aren't named, such as most elements' outer s, or in no orbital, as between the atoms. At the conduction-band bottom it is so large that the named shells are a poor description. Most metals' empty p shells aren't projected on, so their neighbours' counts and shares take in part of that weight."]}, "run_times": {"this_property": ["Our DFT code, r²SCAN single point with density of states (28 atoms, 5×5×5 k-mesh, 10×10×10 k-mesh for the density of states): 28 s on 16 vCPUs (AMD EPYC)."]}}